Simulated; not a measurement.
{"formula": "MgRh2IrO6", "space_group": "R3", "property": "band gap and magnetic moments under pressure", "method": {"name": "r²SCAN, from cells of slightly less and more volume with the shape and atoms relaxed, at 0 K", "program": "The DFT code (and the DFT code for the ground state's spin–orbit coupling)", "known_error": "In our tests of r²SCAN on nine mostly stiff crystals without moments, the gap's dE/d ln V was on average 1.0 eV from the measured one and its dE/dP 7 meV per GPa, though a soft crystal's error per GPa can be many times that, and those tests say nothing of a magnet's slopes."}, "notes": ["The slopes leave out spin–orbit coupling, which can change them.", "The remaining notes are on the crystal's structure and ground state.", "The magnetic orders were compared without spin–orbit coupling, which is strong on Ir, and can change which is lowest.", "r²SCAN can choose the wrong magnetic order, or give one to a crystal that really has none."], "caution": "Some of these results are doubtful; see the notes after them.", "values": {"gap_slope_with_pressure_meV_per_GPa": 1.5, "gap_slope_with_log_volume_eV": -0.32, "least_direct_gap_slope_with_log_volume_eV": -0.4, "log_moment_slope_with_log_volume": 0.53, "hydrostatic_bulk_modulus_GPa": 217}, "structure": {"cell": {"a": 5.166, "c": 13.683}, "sites": [["Mg", "3a", 0, 0, 0], ["Rh", "3a", 0, 0, 0.2], ["Rh", "3a", 0, 0, 0.7048], ["Ir", "3a", 0, 0, 0.511], ["O", "9b", 0.0069, 0.3135, 0.1061], ["O", "9b", 0.0289, 0.6674, 0.2701]], "relaxed_in": "r²SCAN", "starting_structure": "a calculated one from the Alexandria database"}, "ground_state": {"method": "r²SCAN", "program": "The DFT code, and the DFT code for spin–orbit coupling, in r²SCAN's locally collinear form", "energy_above_hull_meV_per_atom": 65, "band_gap_eV": 0.54, "band_gap_with_spin_orbit_eV": 0.46, "magnetic_order": "antiferromagnetic"}, "notes_on_the_results": {"notes": ["With 2% less and more volume (steps of 0.02 in ln V), and the shape and atoms relaxed, in the same magnetic order, the pressure changes by +4.55 and −4.14 GPa, which is a bulk modulus of 217 GPa. Each 1% of volume changes a by 0.26% and c by 0.47%.", "The r²SCAN gap changes by +6 meV when squeezed and by −7 meV when stretched, so dE/d ln V is −0.32 eV and dE/dP is 1.5 meV per GPa.", "The least direct gap changes by +8 meV when squeezed and by −8 meV when stretched, so its dE/d ln V is −0.40 eV and its dE/dP is 1.9 meV per GPa.", "The integral of the spin density's size, which is 0.10 μB per atom, changes by −1.06% when squeezed and by +1.05% when stretched, so d ln m/d ln V is 0.53.", "A slope of under 1 eV in the volume is within the method's error, so even its sign is unsure.", "The remaining notes are on the crystal's structure and ground state.", "Without a U, the gap in r²SCAN of a compound with moments on an open d shell can be several times too narrow.", "The two runs' gaps are 0.47 eV with the coupling and 0.55 eV without it, and the gap that is given adds that change to the ground state's own.", "With spin–orbit coupling, Ir's spin density can point many ways within each atom, and r²SCAN has no unique form for that. The run with it takes the locally collinear form, which follows the spin's direction at each point. The gap and Ir's spin can depend strongly on that choice, and on the code. The projected form, which is the DFT code's default and takes only the spin along one axis, tends to give narrower gaps, and the multicollinear form wider ones. None is known to be the most accurate."]}, "run_times": {"this_property": ["r²SCAN relaxation in a fixed cell, 5 runs (20 atoms, 196 k-points, spin-polarised): from 16 s (1 step) to 33 s (5 steps) on 16 vCPUs (AMD EPYC), summing to 2.0 min.", "r²SCAN single point with band energies, 3 runs (20 atoms, 196 k-points, bands at 34 k-points, spin-polarised): 18 to 19 s each on 16 vCPUs (AMD EPYC), summing to 55 s.", "Together these used 47 vCPU-minutes."]}}